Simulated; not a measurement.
{"formula": "Ba3Y2WO9", "space_group": "P-3m1", "property": "Seebeck coefficient against doping and temperature", "of": {"carriers": "holes"}, "method": {"name": "Boltzmann equation at a constant relaxation time, on HSE06's bands with spin–orbit coupling, as our own script fitted them to its levels and r²SCAN's", "program": "The DFT code and BoltzTraP2 26.3.1", "known_error": "In our only tests with gaps over 1 eV in r²SCAN, on three oxides and TiCoSb, whose gaps reach 2.2 eV, it fell short of all 14 measured coefficients, typically by a third."}, "notes": ["BoltzTraP2 interpolated the bands from 106 k-points that symmetry leaves distinct, and misses further points near the edges by about 1 meV.", "Each mass is that of one parabolic band with as many holes and the same conductivity or Seebeck coefficient.", "The values without an axis are for grains of all orientations side by side.", "While one sign of carrier conducts, the coefficient depends on how the relaxation time changes with energy, and not on its length. The second set of values has scattering in proportion to the density of states, which in doped crystals missed measurements by more, nearly always falling short, and sometimes had the wrong sign.", "Doping only moves the Fermi level in the static crystal's bands, which is crude at 10²¹ per cm³. Phonon drag and polarons are left out, and whether the crystal can be so doped or so heated isn't calculated.", "The remaining notes are on the crystal's structure and ground state.", "The gap in r²SCAN is typically 20 to 30% too narrow, by our tests."], "caution": "Some of these results are doubtful; see the notes after them.", "values": {"net_doping_per_cm3": [1e+18, 1e+19, 1e+20, 1e+21], "seebeck_coefficient_microvolt_per_K": {"300 K": [611, 415, 237, 130], "600 K": [772, 574, 379, 206], "900 K": [832, 633, 436, 245]}, "seebeck_coefficient_with_scattering_by_density_of_states_microvolt_per_K": {"300 K": [505, 308, 126, 19], "600 K": [646, 448, 256, 109], "900 K": [742, 544, 348, 180]}, "seebeck_coefficient_by_axis_microvolt_per_K": {"a": {"300 K": [610, 414, 235, 130], "600 K": [771, 574, 379, 206], "900 K": [832, 634, 436, 245]}, "c": {"300 K": [629, 433, 260, 138], "600 K": [774, 576, 381, 198], "900 K": [831, 633, 435, 243]}}, "conductivity_over_relaxation_time_1e18_per_ohm_m_s": {"300 K": [0.016, 0.15, 1.4, 11], "600 K": [0.011, 0.11, 1.0, 9.3], "900 K": [0.0089, 0.089, 0.88, 8.3]}, "conductivity_over_relaxation_time_by_axis_1e18_per_ohm_m_s": {"a": {"300 K": [0.021, 0.21, 2.0, 14], "600 K": [0.014, 0.14, 1.4, 13], "900 K": [0.012, 0.12, 1.2, 11]}, "c": {"300 K": [0.0039, 0.038, 0.36, 3.3], "600 K": [0.0029, 0.029, 0.29, 2.7], "900 K": [0.0025, 0.025, 0.24, 2.3]}}, "fermi_level_below_the_valence_band_top_eV": {"300 K": [-0.11, -0.05, 0.01, 0.1], "600 K": [-0.31, -0.19, -0.07, 0.06], "900 K": [-0.54, -0.36, -0.18, 0.01]}, "conductivity_mass_in_electron_masses": {"300 K": [1.8, 1.8, 2.0, 2.7], "600 K": [2.7, 2.7, 2.7, 3.0], "900 K": [3.2, 3.2, 3.2, 3.4]}, "seebeck_mass_in_electron_masses": {"300 K": [2.5, 2.5, 2.8, 5.0], "600 K": [4.3, 4.3, 4.4, 5.0], "900 K": [4.6, 4.6, 4.6, 4.7]}, "highest_power_factor_over_relaxation_time_1e10_W_per_m_K2_s": {"300 K": 18, "600 K": 39, "900 K": 50}, "doping_at_that_power_factor_per_cm3": {"300 K": 1e+21, "600 K": 1e+21, "900 K": 1e+21}, "seebeck_coefficient_at_that_power_factor_microvolt_per_K": {"300 K": 130, "600 K": 206, "900 K": 245}, "gap_of_these_bands_eV": 3.82}, "structure": {"cell": {"a": 6.041, "c": 7.373}, "sites": [["Ba", "1a", 0, 0, 0], ["Ba", "2d", "1/3", "2/3", 0.3137], ["Y", "2d", "1/3", "2/3", 0.8285], ["W", "1b", 0, 0, 0.5], ["O", "3e", 0.5, 0, 0], ["O", "6i", 0.1511, 0.8489, 0.6496]], "relaxed_in": "r²SCAN", "starting_structure": "a guess, made by putting other elements into another crystal's structure, and relaxing or resizing it with learned potentials"}, "ground_state": {"method": "r²SCAN", "program": "dft", "energy_above_hull_meV_per_atom": 0, "magnetic_order": "none"}, "notes_on_the_results": {"notes": ["The bands are r²SCAN's, corrected by a fit to HSE06's own levels at 36 k-points. Near the edges the fit misses a point that is left out of it by about 2 meV, on average.", "The bands have a gap of 3.82 eV, against a gap of 2.87 eV in r²SCAN with spin–orbit coupling.", "Within 0.3 eV of their top, the valence bands have maxima at A (one valley), at A (one valley, 0.10 eV lower) and at A (one valley, 0.12 eV lower). Valleys with a barrier of under 15 meV between them count as one.", "The highest power factor is sought among the dopings of 10¹⁷ to 10²¹ per cm³ that give the coefficient the carriers' own sign, and leave the Fermi level within 0.5 eV of the gap. At 300, 600 and 900 K it is still rising at one of those limits."]}, "run_times": {"this_property": ["r²SCAN+SOC single point with band energies, 4 runs (15 atoms, 36 k-points): from 9 s (bands at 6 k-points) to 36 s (bands at 107 k-points) on 16 vCPUs (AMD EPYC), summing to 69 s.", "r²SCAN+SOC single point with band energies (15 atoms, 36 k-points, bands at 3 k-points): 13 s on 4 vCPUs (AMD EPYC).", "Gaussian-process model of a hybrid's correction to the bands, 3 runs: 1 to 2 s each on 4 vCPUs (AMD EPYC), summing to 5 s.", "HSE06+SOC single point with band energies, 2 runs (15 atoms, 18 k-points, light settings): 1.7 min (bands at 12 k-points) and 2.7 min (bands at 18 k-points) on 16 vCPUs (AMD EPYC).", "BoltzTraP2, band interpolation and Boltzmann transport (15 atoms, 12 bands, 106 irreducible k-points): 4 s on 4 vCPUs (AMD EPYC).", "BoltzTraP2, band interpolation and search for valleys (15 atoms, 12 bands, 106 irreducible k-points): 2 s on 4 vCPUs (AMD EPYC).", "Together these used 90 vCPU-minutes."]}}